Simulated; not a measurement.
{"formula": "V2Pd6Cu", "space_group": "Fmmm", "property": "relaxed structure and formation energy", "method": {"name": "r²SCAN", "program": "dft", "known_error": "On magnetic metals in our tests, it missed measured formation enthalpies by 0.08 eV per atom and volumes by 2% on average. Its competing phases and elements may have used any of our builds. Put on one zero, their energies agreed within 0.13 meV per atom in nine of ten, but about one magnetic run in fifty ended in another state."}, "notes": ["A learned potential took the relaxation's first steps, and DFT finished it. No distortion of lower symmetry was looked for, except any that an order of spins or orbitals brings, so the crystal may be unstable against one.", "The hull is built from a list of measured and predicted phases of these elements, in the same method. Most of those were relaxed by a learned potential and then loosely by DFT, which in a few left the potential's cell as it was.", "In our tests the cohesive energies of 22 transition metals missed by 0.4 eV per atom on average, and a compound carries its elements' errors in proportion.", "The states at the Fermi level are averaged over about 0.1 eV.", "A label such as Pd1 counts that element's sites, in the structure's order.", "The formation energy is relative to bcc V, fcc Pd (ferromagnetic in r²SCAN, unlike the real metal; the moments lower that metal by about 10 meV per Pd atom) and fcc Cu.", "Our list of phases has no other structure of this formula, so none was compared.", "r²SCAN can give a metal moments that are too large, or that the real one lacks, and can choose the wrong order."], "caution": "Some of these results are doubtful; see the notes after them.", "structure": {"cell": {"a": 3.918, "b": 11.145, "c": 11.757}, "sites": [["V", "8i", 0, 0, 0.3362], ["Pd", "8h", 0, 0.3422, 0], ["Pd", "16m", 0, 0.1564, 0.167], ["Cu", "4a", 0, 0, 0]], "relaxed_in": "r²SCAN", "before_relaxation": {"source": "a calculated one from the Alexandria database", "space_group": "Fmmm", "cell": {"a": 3.958, "b": 11.241, "c": 11.877}, "sites": [["V", "8i", 0, 0, 0.3362], ["Pd", "8h", 0, 0.3419, 0], ["Pd", "16m", 0, 0.1557, 0.1674], ["Cu", "4a", 0, 0, 0]]}}, "values": {"formation_energy_eV_per_atom": -0.244, "energy_above_hull_meV_per_atom": 13, "cohesive_energy_eV_per_atom": 4.45, "band_gap_eV": 0.0, "states_at_fermi_level_per_eV_per_atom": 0.61, "unenhanced_sommerfeld_coefficient_mJ_per_K2_per_mol_of_atoms": 1.44, "density_g_per_cm3": 10.4, "volume_Å3_per_atom": 14.26, "magnetic_order": "antiferromagnetic", "kind_of_order_is_decided_in_this_method": false, "net_moment_μB_per_formula_unit": 0.0, "dimensions_of_bonding": 3, "is_polar": false, "nearest_neighbours_Å": {"V–Pd": 2.61, "Pd–Cu": 2.63}, "neighbours": {"V": "8 Pd (2 at 2.61, 4 at 2.62 and 2 at 2.64 Å), 2 Cu at 2.75 Å and 2 V at 2.82 Å [cuboctahedron]", "Pd1": "2 V at 2.61 Å, 2 Cu at 2.63 Å and 8 Pd (4 at 2.77, 2 at 2.84 and 2 at 2.85 Å) [cuboctahedron]", "Pd2": "3 V (2 at 2.62 and 1 at 2.64 Å), 1 Cu at 2.63 Å and 8 Pd at 2.76 to 2.86 Å [cuboctahedron]", "Cu": "8 Pd at 2.63 Å and 4 V at 2.75 Å [cuboctahedron]"}, "shortest_distances_of_other_pairs_Å": {"Cu–Cu": 3.92}, "lowest_mixture_of_other_formulas": [{"formula": "VPd3", "space_group": "I4/mmm", "share_of_atoms": 0.533, "formation_energy_eV_per_atom": -0.278, "structure_is_from": "the Materials Project"}, {"formula": "VPd6Cu5", "space_group": "Cmmm", "share_of_atoms": 0.267, "formation_energy_eV_per_atom": -0.171, "structure_is_from": "Alexandria"}, {"formula": "VPd2", "space_group": "Immm", "share_of_atoms": 0.2, "formation_energy_eV_per_atom": -0.314, "structure_is_from": "the Materials Project"}], "energy_above_that_mixture_meV_per_atom": 13}, "notes_on_the_results": {"notes": ["The magnetic order is undecided, since the lowest states are too close to rank with confidence."]}, "run_times": {"relaxation_and_ground_state": ["The learned potential PET-OMat, first guess at the structure, which DFT may not use (9 atoms): 8 s on 4 vCPUs (AMD EPYC).", "r²SCAN single point, 7 runs (9 atoms): from 13 s (81 k-points, spin-polarised) to 34 s (324 k-points, spin-polarised, light settings) on 4 vCPUs (AMD EPYC), summing to 2.5 min.", "r²SCAN single point, 13 runs (spin-polarised): from 15 s (18 atoms, 162 k-points, light settings) to 48 s (18 atoms, 324 k-points) on 16 vCPUs (AMD EPYC), summing to 5.8 min.", "r²SCAN relaxation, 3 runs (spin-polarised, 5 steps): from 25 s (9 atoms, 375 k-points) to 85 s (18 atoms, 180 k-points) on 16 vCPUs (AMD EPYC), summing to 2.6 min.", "r²SCAN single point with band energies (18 atoms, 324 k-points, bands at 139 k-points, spin-polarised): 73 s on 16 vCPUs (AMD EPYC).", "Together these used 2.7 vCPU-hours."]}}